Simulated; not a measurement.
{"formula": "HgIn2S4", "space_group": "Fd-3m", "property": "relaxed structure and ground state", "method": {"name": "optB86b-vdW", "program": "VASP 6.6.1", "in_general": "The crystal is relaxed with density functional theory in VASP, a plane-wave PAW code, using optB86b-vdW, a nonlocal van der Waals functional, with spin. DFT starts from a learned potential's guess (PET-MAD or PET-OMat) where that lies near the starting structure, and from the starting structure too where the guess goes far. A few collinear magnetic orders are tried wherever a moment survives, and the relaxation keeps the starting symmetry unless such an order lowers it. All this is at 0 K, for perfectly ordered crystals, without zero-point energy, spin–orbit coupling or a Hubbard U. VASP gives the energies, forces and stresses, and our own optimiser moves the atoms and the cell, with the stress corrected for the finite cutoff."}, "values": {"volume_Å3_per_atom": 23.53, "density_g_per_cm3": 5.63, "formation_energy_eV_per_atom": -0.506, "band_gap_eV": 0.35, "least_direct_gap_eV": 0.6, "magnetic_order": "none"}, "structure": {"origin_choice": 2, "cell": {"a": 10.963}, "sites": [["Hg", "8a", 0.125, 0.125, 0.125], ["In", "16d", 0.5, 0.5, 0.5], ["S", "32e", 0.26, 0.26, 0.26]], "relaxed_in": "optB86b-vdW", "starting_structure": "a measured one from the Crystallography Open Database", "before_relaxation": {"space_group": "Fd-3m", "origin_choice": 2, "cell": {"a": 10.812}, "sites": [["Hg", "8a", 0.125, 0.125, 0.125], ["In", "16d", 0.5, 0.5, 0.5], ["S", "32e", 0.263, 0.263, 0.263]]}}, "measured": ["Measured at an unlisted temperature: a = 10.812 Å (Hahn and Klingler, Zeitschrift für anorganische und allgemeine Chemie, 1950; COD 9012324). The relaxed volume is 4.2% larger. In the measured cell, the relaxed fractional coordinates put every atom within 0.06 Å of its measured place."], "notes_on_the_results": {"notes": ["Relaxed HgIn₂S₄: space group Fd-3m, 14 atoms in the primitive cell, 23.53 Å³ per atom, 5.63 g/cm³", "Neighbours: Hg has 4 S at 2.56 Å [HgS₄ tetrahedron]. In has 6 S at 2.64 Å [InS₆ octahedron, angles 85 to 95°]. S has 1 Hg at 2.56 Å and 3 In at 2.64 Å. The shortest In–In distance is 3.88 Å.", "Formation energy: −0.506 eV per atom, from β-Hg (space group I4/mmm; optB86b-vdW puts this form 20 meV per atom lower than α-Hg), tetragonal In (space group I4/mmm) and orthorhombic S₈ (space group Fddd).", "Magnetism: no moments survive from a start with parallel spins.", "Band gap (optB86b-vdW): 0.35 eV, indirect, from a point near k = (0.56, 0.56, 0) to Γ. The least direct gap is 0.60 eV, at Γ. Here k is in the reciprocal axes of the conventional cell."]}, "run_times": {"this_calculation": ["VASP, optB86b-vdW single point, 2 runs (14 atoms): 45 s (16 k-points, spin-polarised, light settings) and 2.3 min (4×4×4 k-mesh) on 16 vCPUs (AMD EPYC).", "The learned potential PET-OMat, finite-difference Hessian to precondition DFT's relaxation (14 atoms): 10 s on 4 vCPUs (AMD EPYC).", "VASP, optB86b-vdW relaxation (14 atoms, 3×3×3 k-mesh, 3 steps): 2.9 min on 16 vCPUs (AMD EPYC).", "VASP, optB86b-vdW single point with band energies (14 atoms, 4×4×4 k-mesh, bands at 42 k-points): 3.9 min on 16 vCPUs (Intel Xeon).", "Together these used 2.6 vCPU-hours."]}}